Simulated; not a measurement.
{"formula": "AuSe", "space_group": "C2/m", "property": "relaxed structure and formation energy", "method": {"name": "r²SCAN+rVV10", "program": "dft", "known_error": "On layered crystals in our tests, it missed measured formation enthalpies by 0.08 eV per atom and volumes by 1.9% on average. Its competing phases and elements may have used any of our builds. Put on one zero, their energies agreed within 0.13 meV per atom in nine of ten, but about one magnetic run in fifty ended in another state."}, "notes": ["A learned potential took the relaxation's first steps, and DFT finished it. No distortion of lower symmetry was looked for, except any that an order of spins or orbitals brings, so the crystal may be unstable against one.", "The values with spin–orbit coupling rest on a further run, with no atom moved. All the others leave it out.", "The hull is built from a list of measured and predicted phases of these elements, in the same method. Most of those were relaxed by a learned potential and then loosely by DFT, which in a few left the potential's cell as it was.", "In our tests the cohesive energies of 22 transition metals missed by 0.4 eV per atom on average, and a compound carries its elements' errors in proportion.", "A label such as Au1 counts that element's sites, in the structure's order.", "The formation energy is relative to fcc Au and trigonal Se."], "caution": "Some of these results are doubtful; see the notes after them.", "values": {"formation_energy_eV_per_atom": -0.088, "energy_above_hull_meV_per_atom": 0, "cohesive_energy_eV_per_atom": 3.35, "band_gap_eV": 0.0, "states_at_fermi_level_per_eV_per_atom": 0.04, "unenhanced_sommerfeld_coefficient_mJ_per_K2_per_mol_of_atoms": 0.1, "density_g_per_cm3": 9.78, "volume_Å3_per_atom": 23.43, "magnetic_order": "none", "formation_energy_with_spin_orbit_eV_per_atom": -0.081, "band_gap_with_spin_orbit_eV": 0.0, "states_at_fermi_level_with_spin_orbit_per_eV_per_atom": 0.05, "dimensions_of_bonding": 2, "is_polar": false, "nearest_neighbours_Å": {"Au–Se": 2.43}, "neighbours": {"Au1": "6 Se (2 at 2.43 and 4 at 3.42 Å, the nearest two 180° apart)", "Au2": "4 Se at 2.50 Å [AuSe₄ square, angles 85 to 95°]", "Se": "5 Au (1 at 2.43, 2 at 2.50 and 2 at 3.42 Å)"}, "shortest_distances_of_other_pairs_Å": {"Au–Au": 3.67}, "lowest_mixture_of_other_formulas": [{"formula": "AuSe2", "space_group": "Pma2", "share_of_atoms": 0.75, "formation_energy_eV_per_atom": -0.044, "structure_is_by_analogy": true}, {"formula": "Au", "share_of_atoms": 0.25}], "energy_above_that_mixture_meV_per_atom": -55}, "measured": ["Measured at an unlisted temperature: a = 8.355 Å, b = 3.663 Å, c = 6.262 Å and β = 106.03° (Rabenau and Schulz, Journal of the Less Common Metals, 1976; COD 1510294). The relaxed volume is 1.8% larger. In the measured cell, the relaxed fractional coordinates put every atom within 0.03 Å of its measured place.", "The measured enthalpy of formation is −0.0433 eV per atom, with 3–5% of the gold replaced by silver, at 298 K, by solid-state galvanic cells, taken here to be of the form with space group C2/m (Osadchii and Echmaeva, American Mineralogist, 2007).", "A measured enthalpy of formation is usually for about 298 K, and from the elements in their standard states. It includes zero-point motion and the heat that the compound and its elements take up from 0 K, which a calculated formation energy leaves out.", "Measured: band gap 0.7 eV (β, bulk).", "Measured: band gap 0.6 eV (α, bulk).", "Measured: formation enthalpy -3.9 kJ/mol (β, 298 K).", "Measured: formation enthalpy -8.36 kJ/mol, or -0.0433 eV per atom (with 3–5% of the gold replaced by silver, at 298 K, by solid-state galvanic cells).", "Measured: formation enthalpy -1.9 kcal/mol (α, 298 K).", "Measured: volume 23.02 Å³/atom (diffraction)."], "structure": {"cell": {"a": 8.332, "b": 3.685, "c": 6.345, "beta": 105.82}, "sites": [["Au", "2a", 0, 0, 0], ["Au", "2d", 0, 0.5, 0.5], ["Se", "4i", 0.1594, 0, 0.7312]], "relaxed_in": "r²SCAN+rVV10", "before_relaxation": {"source": "a measured one from the Crystallography Open Database", "space_group": "C2/m", "cell": {"a": 8.355, "b": 3.663, "c": 6.262, "beta": 106.03}, "sites": [["Au", "2a", 0, 0, 0], ["Au", "2d", 0, 0.5, 0.5], ["Se", "4i", 0.162, 0, 0.732]]}}, "notes_on_the_results": {"notes": ["The states at the Fermi level are averaged over about 0.1 eV. Its bands overlap so little that this average may be what gives it most of them, so they and the Sommerfeld coefficient are only rough.", "Through its 6 Se, Au1 shares edges with 8 Au, and corners with 8 Au (Au–Se–Au 96 to 158°). Through its 4 Se, Au2 shares edges with 4 Au, and corners with 8 Au (Au–Se–Au 96 to 158°).", "The strongest bonds, judged by their lengths, form layers, and the shortest contact between those is Au–Se at 3.42 Å.", "The relaxed crystal is itself among the listed phases, one from the Materials Project, and the Materials Project or the COD lists a sample in its space group.", "No lower state came from starting with parallel spins.", "It has no gap, as the valence and conduction bands overlap, by at least 0.09 eV.", "With spin–orbit coupling it has no gap, as the valence and conduction bands overlap by at least 0.09 eV. Without it there is none, as they overlap by at least 0.09 eV. The two overlaps come from different k-points, so a change in them needn't all be the coupling's.", "Its bands, in r²SCAN+rVV10, touch or overlap only slightly, and that functional can close a real gap."]}, "run_times": {"relaxation_and_ground_state": ["r²SCAN+rVV10 single point, 5 runs (4 atoms): from 5 s (400 k-points, light settings) to 10 s (400 k-points, spin-polarised, light settings) on 4 vCPUs (AMD EPYC), summing to 38 s.", "r²SCAN+rVV10 relaxation (4 atoms, 192 k-points, 8 steps): 23 s on 4 vCPUs (AMD EPYC).", "r²SCAN+rVV10 relaxation (4 atoms, 2,400 k-points, 6 steps): 17 s on 16 vCPUs (AMD EPYC).", "r²SCAN+rVV10 single point with band energies, 2 runs (4 atoms, 480 k-points): 6 s (bands at 614 k-points) and 16 s (bands at 2,360 k-points) on 16 vCPUs (AMD EPYC).", "r²SCAN+rVV10 single point with band energies, 3 runs (4 atoms, 480 k-points): from 8 s (bands at 26 k-points) to 10 s (bands at 54 k-points) on 4 vCPUs (AMD EPYC), summing to 28 s.", "r²SCAN+rVV10 single point with density of states (4 atoms, 1,600 k-points): 11 s on 16 vCPUs (AMD EPYC).", "r²SCAN+rVV10+SOC single point with density of states (4 atoms, 1,600 k-points): 20 s on 16 vCPUs (AMD EPYC).", "r²SCAN+rVV10+SOC single point with band energies (4 atoms, 1,600 k-points, bands at 13 k-points): 16 s on 16 vCPUs (AMD EPYC).", "Together these used 29 vCPU-minutes."]}}